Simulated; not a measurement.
{"formula": "Ac2AgO4", "space_group": "I4/mmm", "property": "relaxed structure and formation energy", "method": {"name": "r²SCAN", "program": "dft", "known_error": "On oxides and halides in our tests, it missed measured formation enthalpies by 0.07 eV per atom and volumes by 1% on average."}, "notes": ["A learned potential took the relaxation's first steps, and DFT finished it. No distortion of lower symmetry was looked for, except any that an order of spins or orbitals brings, so the crystal may be unstable against one.", "The values with spin–orbit coupling rest on a further run, with no atom moved. All the others leave it out.", "The hull is built from a list of measured and predicted phases of these elements, in the same method. Most of those were relaxed by a learned potential and then loosely by DFT, which in a few left the potential's cell as it was.", "In our tests the cohesive energies of 22 transition metals missed by 0.4 eV per atom on average, and a compound carries its elements' errors in proportion.", "The states at the Fermi level are averaged over about 0.1 eV.", "A label such as O1 counts that element's sites, in the structure's order.", "The formation energy is relative to fcc Ag, fcc Ac and O₂ molecules.", "Our list of phases has no other structure of this formula, so none was compared.", "Actinium has no stable isotope, so this crystal is radioactive."], "caution": "Some of these results are doubtful; see the notes after them.", "structure": {"cell": {"a": 4.24, "c": 12.938}, "sites": [["Ag", "2a", 0, 0, 0], ["Ac", "4e", 0, 0, 0.3506], ["O", "4c", 0, 0.5, 0], ["O", "4d", 0, 0.5, 0.25]], "relaxed_in": "r²SCAN", "before_relaxation": {"source": "a calculated one from the Alexandria database", "space_group": "I4/mmm", "cell": {"a": 4.276, "c": 12.983}, "sites": [["Ag", "2a", 0, 0, 0], ["Ac", "4e", 0, 0, 0.3498], ["O", "4c", 0, 0.5, 0], ["O", "4d", 0, 0.5, 0.25]]}}, "values": {"formation_energy_eV_per_atom": -2.705, "energy_above_hull_meV_per_atom": 0, "cohesive_energy_eV_per_atom": 5.75, "band_gap_eV": 0.0, "states_at_fermi_level_per_eV_per_atom": 0.08, "unenhanced_sommerfeld_coefficient_mJ_per_K2_per_mol_of_atoms": 0.19, "density_g_per_cm3": 8.94, "volume_Å3_per_atom": 16.62, "magnetic_order": "none", "formation_energy_with_spin_orbit_eV_per_atom": -2.702, "band_gap_with_spin_orbit_eV": 0.0, "states_at_fermi_level_with_spin_orbit_per_eV_per_atom": 0.08, "dimensions_of_bonding": 3, "is_polar": false, "nearest_neighbours_Å": {"Ag–O": 2.12, "Ac–O": 2.49}, "neighbours": {"Ag": "4 O at 2.12 Å [AgO₄ square]", "Ac": "8 O (4 at 2.49 and 4 at 2.87 Å) [AcO₈ cube]", "O1": "2 Ag at 2.12 Å (180° apart) and 4 Ac at 2.87 Å", "O2": "4 Ac at 2.49 Å"}, "shortest_distances_of_other_pairs_Å": {"Ag–Ac": 3.57, "Ac–Ac": 3.86}, "lowest_mixture_of_other_formulas": [{"formula": "Ac4AgO7", "space_group": "C2/m", "share_of_atoms": 0.686, "formation_energy_eV_per_atom": -3.07, "structure_is_from": "Alexandria"}, {"formula": "AcAgO3", "space_group": "Pbcm", "share_of_atoms": 0.286, "formation_energy_eV_per_atom": -1.987, "structure_is_from": "Alexandria"}, {"formula": "Ag", "share_of_atoms": 0.029}], "energy_above_that_mixture_meV_per_atom": -32}, "notes_on_the_results": {"notes": ["Through its 4 O, Ag shares edges with 8 Ac, and corners with 4 Ag (Ag–O–Ag 180°). Through its 8 O, Ac shares a face with 1 Ac, edges with 4 Ag and 8 Ac, and corners with 4 Ac.", "The relaxed crystal is itself among the listed phases, one from Alexandria.", "No lower state came from starting with parallel or opposed spins. The first, coarse run had moments, which died in the relaxation.", "By the formula's charges, there are holes on its Ag or its anions, which r²SCAN may spread too far. So the real crystal may have moments or a gap, as most other salts with such holes do in our calculations."]}, "run_times": {"relaxation_and_ground_state": ["The learned potential PET-MAD, first guess at the structure, which DFT may not use (7 atoms): 18 s on 4 vCPUs (Intel Xeon).", "r²SCAN single point, 10 runs: from 5 s (7 atoms, 147 k-points, light settings) to 58 s (14 atoms, 128 k-points, spin-polarised, light settings) on 4 vCPUs (Intel Xeon), summing to 3.9 min.", "r²SCAN single point (14 atoms, 144 k-points, spin-polarised, light settings): 21 s on 16 vCPUs (Intel Xeon).", "r²SCAN relaxation, 2 runs (7 atoms, 288 k-points, spin-polarised, 7 steps): 43 to 55 s each on 16 vCPUs (Intel Xeon).", "r²SCAN single point with band energies (7 atoms, 400 k-points, bands at 184 k-points): 22 s on 4 vCPUs (Intel Xeon).", "r²SCAN single point with density of states (7 atoms, 147 k-points, 1,176-point k-mesh for the density of states): 16 s on 4 vCPUs (Intel Xeon).", "r²SCAN+SOC single point with density of states (7 atoms, 147 k-points, 1,176-point k-mesh for the density of states): 35 s on 16 vCPUs (Intel Xeon).", "Together these used 60 vCPU-minutes."]}}